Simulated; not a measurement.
{"formula": "TaPd3", "space_group": "I4/mmm", "property": "relaxed structure and ground state", "method": {"name": "BEEF-vdW", "program": "VASP 6.6.1", "in_general": "The crystal is relaxed with density functional theory in VASP, a plane-wave PAW code, using BEEF-vdW, a nonlocal van der Waals functional that was trained on molecules, solids and surfaces, with spin. DFT starts from a learned potential's guess (PET-MAD or PET-OMat) where that lies near the starting structure, and from the starting structure too where the guess goes far. A few collinear magnetic orders are tried wherever a moment survives, and the relaxation keeps the starting symmetry unless such an order lowers it. All this is at 0 K, for perfectly ordered crystals, without zero-point energy, spin–orbit coupling or a Hubbard U. VASP gives the energies, forces and stresses, and our own optimiser moves the atoms and the cell, with the stress corrected for the finite cutoff."}, "values": {"volume_Å3_per_atom": 15.79, "density_g_per_cm3": 13.15, "formation_energy_eV_per_atom": -0.427, "band_gap_eV": 0.0, "magnetic_order": "none"}, "structure": {"cell": {"a": 3.947, "c": 8.111}, "sites": [["Ta", "2a", 0, 0, 0], ["Pd", "2b", 0, 0, 0.5], ["Pd", "4d", 0, 0.5, 0.25]], "relaxed_in": "BEEF-vdW", "starting_structure": "a measured one from the Crystallography Open Database", "before_relaxation": {"space_group": "I4/mmm", "cell": {"a": 3.88, "c": 7.978}, "sites": [["Ta", "2a", 0, 0, 0], ["Pd", "2b", 0, 0, 0.5], ["Pd", "4d", 0, 0.5, 0.25]]}}, "measured": ["Measured at an unlisted temperature: a = 3.880 Å and c = 7.978 Å (Transactions of the Metallurgical Society of AIME 227, 1028, 1963; COD 1523443). The relaxed volume is 5.2% larger."], "notes_on_the_results": {"notes": ["Relaxed TaPd₃: space group I4/mmm, 4 atoms in the primitive cell, 15.79 Å³ per atom, 13.15 g/cm³", "Neighbours: Ta has 12 Pd (4 at 2.79 and 8 at 2.83 Å) [cuboctahedron]. Pd1 has 4 Ta at 2.79 Å and 8 Pd at 2.83 Å [cuboctahedron]. Pd2 has 8 Pd (4 at 2.79 and 4 at 2.83 Å) and 4 Ta at 2.83 Å [cuboctahedron]. The shortest Ta–Ta distance is 3.95 Å.", "Formation energy: −0.427 eV per atom, from bcc Ta (space group Im-3m) and fcc Pd (space group Fm-3m, ferromagnetic in BEEF-vdW, unlike the real metal).", "Magnetism: no moments. No lower state came from starting with parallel spins.", "Band gap (BEEF-vdW): none, so it is a metal. The density of states at the Fermi level, averaged over about 0.1 eV, is 0.38 per eV per atom."]}, "run_times": {"this_calculation": ["VASP, BEEF-vdW single point, 3 runs (4 atoms, light settings): from 22 s (400 k-points) to 37 s (400 k-points, spin-polarised) on 16 vCPUs, summing to 85 s.", "The learned potential PET-OMat, finite-difference Hessian to precondition DFT's relaxation, 2 runs (4 atoms): 10 to 11 s each on 4 vCPUs (AMD EPYC).", "VASP, BEEF-vdW relaxation, 2 runs (4 atoms, 3 steps): 65 s (400 k-points) and 3.5 min (2,025 k-points) on 16 vCPUs.", "VASP, BEEF-vdW single point with band energies (4 atoms, 800 k-points, bands at 199 k-points): 62 s on 16 vCPUs (AMD EPYC).", "Together these used 1.9 vCPU-hours."]}}